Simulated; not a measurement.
{"formula": "C14H12N2O10Zn", "space_group": "P2_1/c", "property": "relaxed structure and formation energy", "method": {"name": "r²SCAN+rVV10", "program": "dft", "known_error": "On molecular and organic crystals with hydrogen in our tests, none with a Hubbard U, it put 14 formation energies 0.1 eV per atom below their measured enthalpies, and made volumes 5% too small, on average. Its competing phases and elements may have used any of our builds. Put on one zero, their energies agreed within 0.13 meV per atom in nine of ten, but about one magnetic run in fifty ended in another state."}, "notes": ["The hull is built from a list of measured and predicted phases of these elements, in the same method. Most of those were relaxed by a learned potential and then loosely by DFT, which in a few left the potential's cell as it was.", "The formation energy leaves out zero-point energy, which matters with so much hydrogen.", "The cohesive energy is relative to free atoms, and not to free molecules.", "An organic compound can lie far above the hull and still keep, since its bonds change only over high barriers.", "The groups are judged by their atoms' distances, and leave out bonds to metals.", "A label such as H1 counts that element's sites, in the structure's order.", "The formation energy is relative to N₂ molecules, H₂ molecules, hcp Zn, graphite and O₂ molecules.", "Our list of phases has no other structure of this formula, so none was compared.", "In a crystal of molecules, the gap in r²SCAN+rVV10 was typically 35 to 45% narrower than by G₀W₀ in our tests."], "values": {"formation_energy_eV_per_atom": -0.611, "energy_above_hull_meV_per_atom": 174, "cohesive_energy_eV_per_atom": 5.12, "band_gap_eV": 3.05, "gap_is_direct": true, "least_direct_gap_eV": 3.05, "density_g_per_cm3": 2.01, "volume_Å3_per_atom": 9.16, "magnetic_order": "none", "covalent_groups_of_non_metals_per_formula_unit": {"C7H4NO4": 2, "H2O": 2}, "dimensions_of_bonding": 0, "is_polar": false, "nearest_neighbours_Å": {"H–O": 0.98, "H–C": 1.08, "C–O": 1.24, "N–C": 1.33, "C–C": 1.38, "N–Zn": 2.05}, "neighbours": {"N": "2 C at 1.33 and 1.34 Å (122° apart) and 1 Zn at 2.05 Å", "H1 and H3": "1 O at 0.98 Å, facing 1 O at 1.79 to 1.81 Å (O–H···O 164 to 174°)", "H2, H4 and H6": "1 C at 1.08 Å", "H5": "2 O at 1.10 and 1.28 Å (176° apart)", "Zn": "2 N at 2.05 Å and 4 O (2 at 2.06 and 2 at 2.18 Å) [ZnN₂O₄ octahedron, angles 79 to 101°]", "C1": "1 H at 1.08 Å, 1 N at 1.33 Å and 1 C at 1.38 Å (N–C–C 122°)", "C2 and C4": "2 O at 1.24 to 1.29 Å (120 to 122° apart) and 1 C at 1.51 to 1.53 Å", "C3 and C7": "1 H at 1.08 Å and 2 C at 1.38 to 1.40 Å (C–C–C 118 to 122°)", "C5": "1 N at 1.34 Å and 2 C at 1.41 and 1.53 Å", "C6": "3 C (1 at 1.40, 1 at 1.41 and 1 at 1.51 Å)", "O1": "2 H at 0.98 Å (106° apart) and 1 Zn at 2.18 Å", "O2": "1 C at 1.24 Å", "O3": "1 C at 1.25 Å and 1 Zn at 2.06 Å (C–O–Zn 116°)", "O4": "1 H at 1.10 Å and 1 C at 1.29 Å", "O5": "1 C at 1.26 Å and 1 H at 1.28 Å"}, "lowest_mixture_of_other_formulas": [{"formula": "NH4HCO3", "space_group": "Pccn", "share_of_atoms": 0.513, "formation_energy_eV_per_atom": -0.965, "structure_is_from": "the Materials Project"}, {"formula": "C", "share_of_atoms": 0.282}, {"formula": "ZnCO3", "space_group": "R-3c", "share_of_atoms": 0.128, "formation_energy_eV_per_atom": -1.623, "structure_is_from": "the Materials Project"}, {"formula": "H2O", "space_group": "R-3", "share_of_atoms": 0.077, "formation_energy_eV_per_atom": -1.067, "structure_is_from": "the Materials Project"}], "energy_above_that_mixture_meV_per_atom": 174}, "structure": {"cell": {"a": 9.224, "b": 7.824, "c": 12.845, "beta": 129.54}, "sites": [["N", "4e", 0.2037, 0.1597, 0.0356], ["H", "4e", 0.0045, 0.1279, 0.2008], ["H", "4e", 0.0342, 0.1287, 0.4649], ["H", "4e", 0.1077, 0.5481, 0.743], ["H", "4e", 0.289, 0.5696, 0.0187], ["H", "4e", 0.3485, 0.1078, 0.812], ["H", "4e", 0.4002, 0.5562, 0.8805], ["Zn", "2a", 0, 0, 0], ["C", "4e", 0.1739, 0.1741, 0.5094], ["C", "4e", 0.2846, 0.6309, 0.3208], ["C", "4e", 0.3139, 0.0661, 0.538], ["C", "4e", 0.3672, 0.6052, 0.6093], ["C", "4e", 0.37, 0.0872, 0.0897], ["C", "4e", 0.4804, 0.6872, 0.38], ["C", "4e", 0.4862, 0.1373, 0.5935], ["O", "4e", 0.0935, 0.0605, 0.2], ["O", "4e", 0.1762, 0.7368, 0.3105], ["O", "4e", 0.2219, 0.6672, 0.583], ["O", "4e", 0.2311, 0.025, 0.7831], ["O", "4e", 0.4925, 0.1958, 0.8502]], "relaxed_in": "r²SCAN+rVV10", "before_relaxation": {"source": "a measured one from the Crystallography Open Database", "space_group": "P2_1/c", "cell": {"a": 9.304, "b": 7.909, "c": 13.208, "beta": 129.22}, "sites": [["N", "4e", 0.2031, 0.1617, 0.0368], ["H", "4e", 0.0035, 0.1259, 0.1955], ["H", "4e", 0.0548, 0.1279, 0.472], ["H", "4e", 0.1056, 0.5429, 0.7381], ["H", "4e", 0.2917, 0.5519, 0.0229], ["H", "4e", 0.3273, 0.0838, 0.8134], ["H", "4e", 0.419, 0.5644, 0.8855], ["Zn", "2a", 0, 0, 0], ["C", "4e", 0.1742, 0.1732, 0.5111], ["C", "4e", 0.2877, 0.6349, 0.3224], ["C", "4e", 0.3132, 0.066, 0.54], ["C", "4e", 0.3661, 0.6007, 0.6092], ["C", "4e", 0.3692, 0.0913, 0.0901], ["C", "4e", 0.4832, 0.6908, 0.3801], ["C", "4e", 0.4837, 0.1356, 0.5941], ["O", "4e", 0.0861, 0.0592, 0.193], ["O", "4e", 0.1817, 0.7404, 0.3124], ["O", "4e", 0.2218, 0.6619, 0.5823], ["O", "4e", 0.2353, 0.0188, 0.7867], ["O", "4e", 0.4941, 0.1894, 0.8501]]}}, "measured": ["Measured at 150 K: a = 9.304 Å, b = 7.909 Å, c = 13.208 Å and β = 129.22° (Aghabozorg et al., Acta Crystallographica E, 2007; COD 2213681). The relaxed volume is 5.1% smaller. In the measured cell, the relaxed fractional coordinates put every atom but H within 0.08 Å of its measured place, and every H within 0.29 Å. A measured place of H is often rough, above all where it was found with X-rays, which hardly see H and put it too near the atom that it is bonded to."], "notes_on_the_results": {"notes": ["DFT reaches this structure both by itself and after a learned potential has taken the relaxation's first steps. No distortion of lower symmetry was looked for, except any that an order of spins or orbitals brings, so the crystal may be unstable against one.", "Its volume ends 5% smaller than in the measured structure from which it began. The calculation leaves out thermal and zero-point expansion.", "The strongest bonds, judged by their lengths, form separate ZnC₁₄O₁₀N₂H₁₂ groups, and the shortest contact between those is H–O at 1.79 Å. Between atoms other than H it is O–O at 2.76 Å.", "No moments survive from a start with parallel spins.", "The band gap is direct, at a point near k = (0.07, 0, 0.05). Here k is in the reciprocal axes of the conventional cell."]}, "run_times": {"relaxation_and_ground_state": ["The learned potential PET-MAD, first guess at the structure, which DFT may not use (78 atoms): 41 s on 4 vCPUs (AMD EPYC).", "r²SCAN+rVV10 single point, 2 runs (78 atoms, 18 k-points, spin-polarised): 22 to 24 s each on 16 vCPUs (Intel Xeon).", "r²SCAN+rVV10 relaxation, 4 runs (78 atoms): from 25 s (12 k-points, 6 steps) to 62 s (18 k-points, 13 steps) on 16 vCPUs (Intel Xeon), summing to 2.6 min.", "r²SCAN+rVV10 single point with band energies, 2 runs (78 atoms, 18 k-points): 25 s (bands at 45 k-points) and 25 s (bands at 21 k-points) on 16 vCPUs (Intel Xeon).", "Together these used 70 vCPU-minutes."]}}